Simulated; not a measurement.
{"title": "Diffusion of Au through hexagonal NbN, by N vacancies", "series": ["Au in conducting nitrides, on a non-metal's site", "Guests in hexagonal NbN, on the N site"], "method": "Plane-wave PAW DFT in our DFT code, in a neutral periodic cell of the ideal crystal, of fixed size, at 0 K, with no zero-point energy or spin–orbit coupling. The learned potential PET-OMat-S 1.0 proposed starting structures, and gives none of the values. r²SCAN relaxed them with quicker settings: a 2×2×2 k-mesh, a smearing of 0.2 eV, coarser grids, larger cores for a host's late metals, and plane waves that fade out around 390 eV. r²SCAN's energies are single points at those structures, on a 6×6×6 mesh (interpolated from a coarser one) with that cutoff at 510 eV and a search for lower electronic and magnetic states, and are extrapolated from a smearing of 0.1 eV to none. PBEsol, RPBE and optB86b-vdW gave single points on the coarse mesh, with spin only where r²SCAN has moments and with those structures stretched to each one's own lattice, and take r²SCAN's correction for the mesh.", "search": "The potential found 6 forms and tried 35 paths between them. r²SCAN then made 7 relaxations, screened the saddles that could matter by single points, and made 7 climbing-image elastic bands, from bent starts. No saddle's vibrations were calculated. The search allows one vacancy, within 5.2 Å of the guest, and at most one host atom on a wrong site, so it leaves out clusters of vacancies. This is diffusion through the perfect lattice, while in a real film grain boundaries are often much faster.", "definitions": "The migration barrier is the highest saddle of the lowest path found on which the guest can travel without end, over the defect's lowest form. The pair has to travel as a whole, so the vacancy must also get round the guest, or leave it and come back. A binding energy is positive where the two attract. The activation energies are the highest saddle over the lone guest on its site, with and without the cost of making the vacancy, and hold at low temperature while few guests are paired. But where a vacancy costs less than the binding energy, most guests on these sites are paired in equilibrium, so the one with equilibrium vacancies counts from the pair, and equals the migration barrier. Clusters aren't allowed for. A guest that prefers another sort of site has to pay that difference too. A removed host atom goes to a reservoir at either of two limits. Each is where the host meets that pure element (body-centred cubic Nb; N₂ gas) or, if that comes first, where the other element's vacancies cost nothing. Each method has its own limits, which are named as in r²SCAN. These are outer bounds, which ignore antisites, the host's other compounds and any that the guest would form. A relaxation volume is by how much the defect would swell the crystal at a fixed shape (which the bulk modulus also assumes), and directions are on the conventional cell's three axes.", "known_errors": "Against measurements, the main method's activation energies with equilibrium vacancies, taken at a pure element's chemical potential or midway between the two and not at these records' narrower limits, were 51% off on average (2.25 eV, and at worst 101% too high, for Mo in MoSi₂) for 10 cases in TiC, ZrC, NbC, NiAl, MoSi₂, TiSi₂, CoSi₂ and TiN, and 9 were too high. That misses our mark for the values. The other functionals erred alike. The cell's size and the search's limits explain a part. The rest, which wasn't tested, is probably that real samples are off stoichiometry, and diffuse by clusters of defects or along boundaries. So diffusion in a real film may be many decades faster. The barrier wasn't checked apart from the other terms. In tests, a final mesh 1.6 times as dense moved 9 barriers by 0.01 eV on average (0.4% of their size, and 0.03 eV at most), and 21 vacancies' formation energies by 0.03 eV on average (1.4% of their size, and 0.13 eV at most). Cells of twice the size moved 14 barriers by 0.09 eV on average (3.0% of their size, and 0.39 eV at most), and 12 vacancies' formation energies by 0.07 eV on average (2.3% of their size, and 0.29 eV at most). VASP in our DFT code's place moved 7 barriers by 0.01 eV on average (0.3% of their size, and 0.02 eV at most), and 4 vacancies' formation energies by 0.01 eV on average (0.3% of their size, and 0.02 eV at most). The search can miss a lower path or form. Of 53 routes that a test searched again, twice as hard and with other potentials, 4 ended with a saddle or a resting form over 0.1 eV lower, and 2 with one that much higher, by up to 23% of the barrier. Binding energies are less sure in proportion. The denser mesh moved 7 of them by 0.03 eV on average (9% of their size, and 0.06 eV at most), and the larger cells moved 10 by 0.04 eV (10%, and 0.14 eV at most).", "doubts": ["Some of these results are doubtful; see the notes after them."], "host": {"name": "hexagonal NbN", "structure": "WC type", "space_group": "P-6m2 (187)", "r²SCAN lattice constants, Å": [2.953, 2.953, 2.876], "r²SCAN bulk modulus, GPa": 332, "supercell": "128 sites, at least 11.5 Å from their images", "formation energy, eV per atom": {"r²SCAN": -1.33, "PBEsol": -1.33, "RPBE": -0.95, "optB86b-vdW": -1.34}, "r²SCAN mean Bader charges, e": {"Nb": 1.59, "N": -1.59}, "r²SCAN chemical potentials, in eV from the pure elements'": {"Nb-rich": {"Nb": 0.0, "N": -2.66}, "N-rich": {"Nb": -2.66, "N": 0.0}}}, "values": {"migration barrier, eV": {"r²SCAN": 3.6, "PBEsol": 3.27, "RPBE": 3.2, "optB86b-vdW": 3.34}, "vacancy's formation energy, eV": {"against pure N": {"r²SCAN": 4.62, "PBEsol": 4.64, "RPBE": 3.73, "optB86b-vdW": 4.63}, "Nb-rich": {"r²SCAN": 1.96, "PBEsol": 1.97, "RPBE": 1.82, "optB86b-vdW": 1.96}, "N-rich": {"r²SCAN": 4.62, "PBEsol": 4.64, "RPBE": 3.73, "optB86b-vdW": 4.63}}, "activation energy with equilibrium vacancies, eV": {"Nb-rich": {"r²SCAN": 4.67, "PBEsol": 4.29, "RPBE": 4.12, "optB86b-vdW": 4.35}, "N-rich": {"r²SCAN": 7.33, "PBEsol": 6.95, "RPBE": 6.03, "optB86b-vdW": 7.03}}, "binding energy of the lowest pair, eV": {"r²SCAN": 0.89, "PBEsol": 0.96, "RPBE": 0.9, "optB86b-vdW": 0.94}, "activation energy at a fixed concentration of vacancies, eV": {"r²SCAN": 2.71, "PBEsol": 2.31, "RPBE": 2.3, "optB86b-vdW": 2.39}, "r²SCAN binding energy of a pair 5.11 Å apart, partly with the quicker settings, eV": 0.15, "the path's highest hop that moves the guest": {"in which": "the guest moves 2.45 Å", "its top over the lowest pair, eV": {"r²SCAN": 1.34, "PBEsol": 1.53, "RPBE": 1.34, "optB86b-vdW": 1.5}}, "directions": "That barrier is for travel within the (0 0 1) plane or any equivalent. A vacancy that goes further than 5.2 Å from the guest wasn't tried, and might open more directions at that barrier.", "migration barrier in all three dimensions (an upper bound), eV": {"r²SCAN": 4.29, "PBEsol": 4.24, "RPBE": 3.83, "optB86b-vdW": 4.2}, "agreement": "r²SCAN, PBEsol, RPBE and optB86b-vdW put the migration barrier from 3.20 to 3.60 eV, a spread of 11% of r²SCAN's value."}, "rates": {"about": "Each is log₁₀ of a rate in s⁻¹, as ν exp(−E/kT) with that functional's energy. ν is 11 THz, the frequency in a sine-shaped well of the limiting hop's r²SCAN height, length and mass. That leaves out the entropy and the number of equivalent hops, which can add two or more decades, and an error of 0.1 eV is 0.75 decades at 400 °C.", "one pair's passages over the highest saddle": {"100 °C": {"r²SCAN": -35.6, "PBEsol": -31.1, "RPBE": -30.2, "optB86b-vdW": -32.0}, "400 °C": {"r²SCAN": -13.9, "PBEsol": -11.5, "RPBE": -10.9, "optB86b-vdW": -11.9}, "800 °C": {"r²SCAN": -3.9, "PBEsol": -2.3, "RPBE": -2.0, "optB86b-vdW": -2.6}}}, "the lowest form, in r²SCAN": {"form": "The guest is on a site of N, 0.51 Å from its centre. Empty or shared sites: Nb (1.7 Å from the guest), N (3.7 Å from the guest). An atom of Nb (2.5 Å from the guest) lies off the sites, 2.15 Å from an atom of N.", "guest's nearest atoms' distances, Å": {"Nb": [2.41, 2.43, 2.44, 2.49, 2.65, 2.68], "N": [2.69, 2.79, 2.83, 3.0, 3.07]}, "guest's Bader charge, e": -1.01, "guest's Bader volume, Å³": 17.9, "guest's moment, μB": 0.0, "relaxation volume, Å³": 17.0, "atoms around the guest (x y z from it, Å)": "Nb -1.98 0.71 1.18; Nb -0.34 -2.09 1.18; Nb 1.35 0.74 -1.89; Nb 1.84 0.59 1.57; Nb -1.79 0.69 -1.83; Nb -0.27 -1.94 -1.82; N -0.36 -0.25 2.66; N 1.27 2.44 -0.47; N 2.79 -0.19 -0.42; N -1.80 2.38 -0.37; N 1.18 -2.81 -0.38; N -0.27 -0.19 -3.24; N -3.26 -0.18 -0.36; N -1.76 -2.79 -0.34; Nb -0.26 3.16 1.05; Nb 2.66 -1.96 1.02"}, "the highest saddle, in r²SCAN": {"on a hop in which": "an atom of N moves 3.16 Å", "that atom's nearest atoms' distances, Å": {"Nb": [2.08, 2.08, 2.22, 2.22], "Au": [2.15]}, "guest's nearest atoms' distances, Å": {"N": [2.15], "Nb": [2.39, 2.39, 2.46, 2.46, 2.51, 2.51]}, "guest's Bader charge, e": -0.87, "guest's Bader volume, Å³": 16.1, "guest's moment, μB": 0.0, "relaxation volume, Å³": 20.3, "atoms around the guest (x y z from it, Å)": "N 1.59 -1.45 0.00; Nb -1.65 0.80 1.53; Nb -1.65 0.80 -1.53; Nb 1.75 0.79 1.53; Nb 1.74 0.79 -1.54; Nb 0.05 -2.01 -1.50; Nb 0.06 -2.01 1.50; N -1.54 2.47 0.00; N 1.58 2.45 0.00; N 0.04 -0.16 2.95; N 0.04 -0.16 -2.95; N -3.02 -0.11 0.00; N -1.44 -2.74 0.00"}, "path": {"about": "Energies here are r²SCAN's with the quicker settings, over form A, which is the lowest with the final ones. These hops can be repeated without end, and each round advances the guest by 2.56 Å along [2 1 0] on average.", "forms": {"A": {"energy, eV": 0.0, "form": "The guest is on a site of N, 0.51 Å from its centre. Empty or shared sites: Nb (1.7 Å from the guest), N (3.7 Å from the guest). An atom of Nb (2.5 Å from the guest) lies off the sites, 2.15 Å from an atom of N."}, "B": {"energy, eV": 0.07, "form": "The guest is on a site of N, 0.26 Å from its centre. Empty site: N (2.7 Å from the guest)."}}, "hops": [{"from": "B", "to": "B", "in which": "an atom of N moves 3.16 Å", "top, eV": 3.56}, {"from": "B", "to": "B", "in which": "an atom of N moves 2.97 Å", "top, eV": 2.59}, {"from": "B", "to": "B", "in which": "the guest moves 2.45 Å", "top, eV": 1.38}]}, "notes_on_the_results": {"doubts": ["The host's atoms are arranged otherwise in the lowest pair than round the lone vacancy. The other methods take r²SCAN's choice for each, which may itself make their binding energies differ."]}, "run_times": ["r²SCAN relaxation of the perfect supercell, in our DFT code (128 atoms): 78 s on 16 vCPUs (AMD EPYC).", "r²SCAN single points at the full cutoff, on the fine mesh with a search for lower electronic states, and on the coarse mesh, in our DFT code, 8 runs (127 to 128 atoms): 504 to 2,318 s each on 16 vCPUs (AMD EPYC, Intel Xeon).", "single points in PBEsol, RPBE, optB86b-vdW, in our DFT code, 4 runs (127 to 128 atoms): 111 to 3,167 s each on 8 vCPUs (AMD EPYC, AMD EPYC 9755, Intel Xeon).", "relaxations of a reference crystal or molecule in each functional, in our DFT code, 8 runs (1 to 2 atoms): 7 to 22 s each on 8 vCPUs (AMD EPYC, Intel Xeon).", "a search for forms and paths with the learned potential PET-OMat-S 1.0, which only proposes structures (127 atoms): 561 s on 8 vCPUs (AMD EPYC).", "a stretch of the search for the lowest path, which is many r²SCAN relaxations and elastic bands, in our DFT code, 2 runs (127 atoms): 1,640 to 3,364 s each on 16 vCPUs (AMD EPYC, Intel Xeon).", "a search for single sites' forms with the learned potential PET-OMat-S 1.0, which only proposes structures, 2 runs (127 to 128 atoms): 101 to 200 s each on 4 vCPUs (AMD EPYC, Intel Xeon).", "r²SCAN relaxations of one site, in our DFT code, 2 runs (127 to 128 atoms): 66 to 255 s each on 8 vCPUs (AMD EPYC, Intel Xeon)."]}